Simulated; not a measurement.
{"formula": "NdScO3", "space_group": "Pnma", "property": "the elastic constants, and the bulk, shear and Young's moduli", "method": {"name": "small strains, starting from the crystal as relaxed in optB86b-vdW", "program": "VASP 6.6.1", "run_in": "optB86b-vdW", "as_run": ["VASP strained the relaxed crystal, in optB86b-vdW."], "in_general": "The cell is strained slightly along each independent direction, its atoms are relaxed, and the elastic constants are read from the stresses, in the ground state's own method and magnetic order. The moduli are Hill's means for a dense polycrystal at 0 K. They say how a perfect crystal gives at first, and nothing of when it yields or breaks. Our DFT code, VASP or ABINIT gives the forces and stresses, and our own scripts fit the constants to them. Outside our DFT code they also relax the atoms, and they correct VASP's stress for its cutoff.", "caveats": ["Our PAW files hold the 4f electrons of Nd in the core, as those of a trivalent ion, so its 4f moments and levels are left out unless a method treats that shell by name."]}, "notes": ["VASP strained the relaxed crystal, in optB86b-vdW."], "values": {"bulk_modulus_in_GPa": 169, "shear_modulus_in_GPa": 85, "Young's_modulus_in_GPa": 219}, "structure": {"cell": {"a": 5.799, "b": 8.007, "c": 5.573}, "sites": [["Nd", "4c", 0.0569, 0.25, 0.4845], ["Sc", "4a", 0, 0, 0], ["O", "4c", 0.4605, 0.25, 0.6084], ["O", "8d", 0.1998, 0.5571, 0.6984]], "relaxed_in": "optB86b-vdW", "starting_structure": "a measured one from the Crystallography Open Database"}, "notes_on_the_results": {"notes": ["Elastic constants in GPa (atoms relaxed under strains of about 1%, x along a and y in the plane of a and b): C₁₁ = 278, C₁₂ = 112, C₁₃ = 129, C₂₂ = 261, C₂₃ = 112, C₃₃ = 281, C₄₄ = 86.5, C₅₅ = 83.4, C₆₆ = 103.", "A polycrystal, by Hill's mean: bulk modulus 169 GPa, shear modulus 85.2 GPa, Young's modulus 219 GPa, Poisson's ratio 0.28."]}, "run_times": {"this_calculation": ["The learned potential PET-OMat, finite-difference Hessian to precondition DFT's relaxation, 7 runs (20 atoms): 12 to 14 s each on 4 vCPUs (AMD EPYC), summing to 92 s.", "VASP, optB86b-vdW relaxation in a fixed cell for the elastic constants, 7 runs (20 atoms, 72 k-points): from 2.8 min (2 steps) to 5.2 min (3 steps) on 32 vCPUs (AMD EPYC), summing to 31 min.", "Together these used 17 vCPU-hours."]}}